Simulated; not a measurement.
{"material": "monolayer MoSSe (S side down) on Hf(10-10)", "family": "contacts to monolayer semiconductors", "design": {"channel": "S-down-MoSSe", "contact": "Hf", "face": "(10-10)"}, "system": "monolayer MoSSe (S side down) on Hf(10-10)", "channel": "MoSSe (S side down)", "contact": "Hf", "contact_structure": "hcp", "contact_face": "(10-10)", "method": "One unstrained sheet on a slab of the contact, relaxed in r²SCAN+rVV10 by our DFT code, with 0.1 eV of Gaussian smearing, from a structure that the learned potential PET-MAD had chosen and relaxed. The free sheet's HSE06 band edges, with spin–orbit shifts from r²SCAN in VASP, are placed by the electrostatic potential at the sheet's innermost atoms. The values are the cells' weighted mean.", "check_against_measurements": {"summary": "Against published spectra of 18 monolayers on clean conductors (such as those of Bruix et al.), hole barriers were 0.20 eV off (root mean square, and 0.64 at worst), and the change from one channel to another 0.13 eV off, while three monolayer transistors' electron barriers (Xing et al. and Liu et al.) were 0.16 to 0.63 eV under the calculated ones. The change from one contact to another is much less sure: in those spectra it was 0.23 eV off, no better than predicting no change (0.20), and in devices, mostly of thicker flakes that were calculated as one sheet, it was 0.34 eV off against 0.42, a gain that rests on one laboratory's series, with only 5 of 14 large calculated changes measured at half their size or more. One more measured contact gave no result, as its relaxation didn't settle. A later comparison, with one spectrum each of MoSSe, WSSe, PtTe₂, phosphorene, arsenene and PbI₂ (such as that of Sakano et al.), was worse: their hole barriers were 0.38 eV off (0.73 for phosphorene), and a change of channel 0.41 eV, against 0.73 for predicting none. Beyond those, only the dichalcogenides of Mo and W, PtSe₂, InSe and GaSe were compared. The other properties, the metallic compounds and most of the other contacts weren't.", "properties": {"electron barrier": {"bar": "missed, with an error of 0.23 eV in a change of contact in spectra, against 0.20 for predicting no change, though it met the bar in devices and, over all the spectra, for a change of channel", "least_change_taken_as_resolved": "0.45 eV"}, "hole barrier": {"bar": "missed, with an error of 0.23 eV in a change of contact in spectra, against 0.20 for predicting no change, though it met the bar in devices and, over all the spectra, for a change of channel", "least_change_taken_as_resolved": "0.45 eV"}}, "failed": {"a barrier's change between two contacts, against spectra": "an error in a change of 0.23 eV, against a bar of 0.40 and 0.20 for predicting no change, though it beat that against devices"}}, "limits": "This is an ideal, clean and static contact to an undoped sheet, unlike a metal that is evaporated straight onto one. The free sheet's edges are moved rigidly, which leaves out the contact's screening of the gap and the mixing of their states. Barriers read from transistors can be far lower. Only pure Fe, Co and Ni have spin, and no charge density wave is looked for, though a contact's free top layer can relax into one. The sheet can shift one thin slab's work function by up to about 0.3 eV.", "notes": ["its edges are moved with the potential at its middle, so once carriers enter a band that lies on one side, the barriers can be off by about 0.3 eV"], "caution": "Some of these results are doubtful; see the notes after them.", "definitions": "The electron barrier is the sheet's conduction edge less the Fermi level, and the hole barrier the Fermi level less its valence edge. The spacing is between the two facing planes of atoms. The work of separation parts the two without letting either relax.", "free_sheet": {"structure": "Janus 2H", "lattice_A": [3.237, 3.237], "ionisation_energy_eV": 6.376, "electron_affinity_eV": 4.429}, "values": {"electron_barrier_eV": 1.213, "hole_barrier_eV": 0.734, "work_function_of_slab_underside_eV": 4.005, "vacuum_level_change_on_adding_sheet_eV": 0.679, "rigid_work_of_separation_J_per_m2": 6.155, "spacing_between_outer_planes_A": 1.303}, "cells": [{"contact_thickness": "8 planes", "contact_strains": [0.0432, -0.0224], "area_A2": 81.65, "weight": 0.5, "values": {"electron_barrier_eV": 1.213, "hole_barrier_eV": 0.735, "work_function_of_slab_underside_eV": 3.983, "vacuum_level_change_on_adding_sheet_eV": 0.701, "rigid_work_of_separation_J_per_m2": 6.137, "spacing_between_outer_planes_A": 1.305}, "largest_force_eV_per_A": 0.025, "structure_from_learned_potential": {"cell_A": [[3.237, 0.0, 0.0], [-1.618, 25.227, 0.0], [0.0, 0.0, 29.049]], "symbols": ["Mo", "S", "Se", "Mo", "S", "Se", "Mo", "S", "Se", "Mo", "S", "Se", "Mo", "S", "Se", "Mo", "S", "Se", "Mo", "S", "Se", "Mo", "S", "Se", "Mo", "S", "Se", "Hf", "Hf", "Hf", "Hf", "Hf", "Hf", "Hf", "Hf", "Hf", "Hf", "Hf", "Hf", "Hf", "Hf", "Hf", "Hf", "Hf", "Hf", "Hf", "Hf", "Hf", "Hf", "Hf", "Hf", "Hf", "Hf", "Hf", "Hf", "Hf", "Hf", "Hf", "Hf", "Hf", "Hf", "Hf", "Hf", "Hf", "Hf", "Hf", "Hf"], "positions_A": [[2.207, 10.314, 19.106], [2.183, 12.206, 17.317], [2.162, 12.015, 20.904], [3.775, 12.808, 19.171], [3.746, 14.965, 17.964], [3.726, 14.752, 20.896], [2.101, 16.125, 19.464], [2.076, 17.691, 17.046], [2.014, 17.468, 21.55], [3.629, 18.432, 19.953], [3.614, 20.381, 18.522], [3.607, 20.221, 21.719], [1.993, 21.349, 20.161], [1.889, 22.661, 16.797], [1.926, 23.05, 22.048], [3.544, 23.776, 20.339], [3.507, 24.832, 18.251], [3.536, 26.024, 21.347], [1.914, 26.223, 19.396], [1.808, 27.497, 17.09], [2.052, 28.665, 20.308], [3.699, 29.947, 18.86], [3.674, 31.731, 17.129], [3.738, 31.57, 20.705], [2.124, 32.423, 19.012], [2.244, 34.425, 17.59], [2.186, 34.375, 20.669], [-1.248, 20.192, 16.432], [-1.08, 15.293, 16.03], [-0.915, 10.118, 15.894], [0.251, 4.675, 16.312], [0.208, -0.116, 16.241], [0.457, 17.745, 15.078], [0.615, 12.65, 15.184], [0.647, 7.538, 15.232], [1.777, 2.402, 15.088], [0.256, 22.645, 14.935], [0.324, 20.182, 13.375], [0.647, 15.136, 13.375], [0.971, 10.091, 13.375], [1.295, 5.045, 13.375], [1.618, 0.0, 13.375], [2.104, 17.659, 12.4], [2.428, 12.614, 12.4], [2.751, 7.568, 12.4], [3.075, 2.523, 12.4], [1.78, 22.704, 12.4], [-1.295, 20.182, 10.584], [-0.971, 15.136, 10.584], [-0.647, 10.091, 10.584], [-0.324, 5.045, 10.584], [0.0, 0.0, 10.584], [0.486, 17.659, 9.637], [0.809, 12.614, 9.637], [1.133, 7.568, 9.637], [1.456, 2.523, 9.637], [0.162, 22.704, 9.637], [0.324, 20.182, 7.879], [0.647, 15.136, 7.879], [0.971, 10.091, 7.879], [1.295, 5.045, 7.879], [1.618, 0.0, 7.879], [-1.133, 17.659, 7.0], [-0.809, 12.614, 7.0], [-0.486, 7.568, 7.0], [-0.162, 2.523, 7.0], [-1.456, 22.704, 7.0]]}, "structure_after_dft": {"cell_A": [[3.237, 0.0, 0.0], [-1.618, 25.227, 0.0], [0.0, 0.0, 29.049]], "symbols": ["Mo", "S", "Se", "Mo", "S", "Se", "Mo", "S", "Se", "Mo", "S", "Se", "Mo", "S", "Se", "Mo", "S", "Se", "Mo", "S", "Se", "Mo", "S", "Se", "Mo", "S", "Se", "Hf", "Hf", "Hf", "Hf", "Hf", "Hf", "Hf", "Hf", "Hf", "Hf", "Hf", "Hf", "Hf", "Hf", "Hf", "Hf", "Hf", "Hf", "Hf", "Hf", "Hf", "Hf", "Hf", "Hf", "Hf", "Hf", "Hf", "Hf", "Hf", "Hf", "Hf", "Hf", "Hf", "Hf", "Hf", "Hf", "Hf", "Hf", "Hf", "Hf"], "positions_A": [[2.155, 10.28, 19.214], [2.188, 12.569, 17.057], [2.128, 12.08, 20.898], [3.743, 12.799, 19.159], [3.754, 15.03, 18.072], [3.731, 14.802, 20.887], [2.128, 16.276, 19.497], [2.098, 17.668, 17.071], [1.954, 17.49, 21.658], [3.566, 18.559, 20.127], [3.585, 20.388, 18.575], [3.561, 20.302, 21.911], [1.957, 21.323, 20.25], [1.852, 22.675, 16.788], [1.881, 23.14, 22.008], [3.497, 23.727, 20.253], [3.457, 24.874, 18.216], [3.477, 26.024, 21.226], [1.851, 26.285, 19.303], [1.758, 27.524, 17.028], [1.981, 28.711, 20.279], [3.61, 30.014, 18.856], [3.598, 31.8, 17.138], [3.69, 31.615, 20.707], [2.073, 32.525, 19.064], [2.179, 34.534, 17.605], [2.138, 34.425, 20.795], [-1.255, 20.206, 16.467], [-1.078, 15.246, 16.119], [-0.974, 10.285, 15.936], [0.197, 4.743, 16.299], [0.177, -0.108, 16.183], [0.473, 17.734, 15.095], [0.606, 12.717, 15.025], [0.488, 7.66, 15.328], [1.736, 2.44, 15.038], [0.226, 22.643, 14.919], [0.324, 20.182, 13.351], [0.647, 15.136, 13.351], [0.971, 10.091, 13.351], [1.295, 5.045, 13.351], [1.618, 0.0, 13.351], [2.104, 17.659, 12.365], [2.428, 12.614, 12.365], [2.751, 7.568, 12.365], [3.075, 2.523, 12.365], [1.78, 22.704, 12.365], [-1.295, 20.182, 10.591], [-0.971, 15.136, 10.591], [-0.647, 10.091, 10.591], [-0.324, 5.045, 10.591], [0.0, 0.0, 10.591], [0.486, 17.659, 9.643], [0.809, 12.614, 9.643], [1.133, 7.568, 9.643], [1.456, 2.523, 9.643], [0.162, 22.704, 9.643], [0.324, 20.182, 7.888], [0.647, 15.136, 7.888], [0.971, 10.091, 7.888], [1.295, 5.045, 7.888], [1.618, 0.0, 7.888], [-1.133, 17.659, 7.03], [-0.809, 12.614, 7.03], [-0.486, 7.568, 7.03], [-0.162, 2.523, 7.03], [-1.456, 22.704, 7.03]]}}, {"contact_thickness": "10 planes", "contact_strains": [0.0432, -0.0224], "area_A2": 81.65, "weight": 0.5, "values": {"electron_barrier_eV": 1.214, "hole_barrier_eV": 0.733, "work_function_of_slab_underside_eV": 4.026, "vacuum_level_change_on_adding_sheet_eV": 0.657, "rigid_work_of_separation_J_per_m2": 6.173, "spacing_between_outer_planes_A": 1.302}, "largest_force_eV_per_A": 0.028, "structure_from_learned_potential": {"cell_A": [[3.237, 0.0, 0.0], [-1.618, 25.227, 0.0], [0.0, 0.0, 31.784]], "symbols": ["Mo", "S", "Se", "Mo", "S", "Se", "Mo", "S", "Se", "Mo", "S", "Se", "Mo", "S", "Se", "Mo", "S", "Se", "Mo", "S", "Se", "Mo", "S", "Se", "Mo", "S", "Se", "Hf", "Hf", "Hf", "Hf", "Hf", "Hf", "Hf", "Hf", "Hf", "Hf", "Hf", "Hf", "Hf", "Hf", "Hf", "Hf", "Hf", "Hf", "Hf", "Hf", "Hf", "Hf", "Hf", "Hf", "Hf", "Hf", "Hf", "Hf", "Hf", "Hf", "Hf", "Hf", "Hf", "Hf", "Hf", "Hf", "Hf", "Hf", "Hf", "Hf", "Hf", "Hf", "Hf", "Hf", "Hf", "Hf", "Hf", "Hf", "Hf", "Hf"], "positions_A": [[2.222, 10.296, 21.839], [2.192, 12.171, 20.053], [2.177, 11.997, 23.635], [3.79, 12.787, 21.902], [3.758, 14.943, 20.688], [3.747, 14.725, 23.627], [2.117, 16.096, 22.194], [2.086, 17.692, 19.781], [2.022, 17.449, 24.276], [3.64, 18.411, 22.678], [3.627, 20.37, 21.259], [3.618, 20.204, 24.45], [2.003, 21.336, 22.896], [1.901, 22.658, 19.547], [1.929, 23.04, 24.784], [3.548, 23.777, 23.077], [3.512, 24.824, 20.99], [3.542, 26.02, 24.089], [1.919, 26.212, 22.135], [1.817, 27.49, 19.831], [2.057, 28.654, 23.039], [3.701, 29.94, 21.601], [3.665, 31.727, 19.87], [3.74, 31.563, 23.453], [2.128, 32.407, 21.755], [2.254, 34.4, 20.332], [2.206, 34.362, 23.407], [-1.23, 20.193, 19.162], [-1.07, 15.3, 18.758], [-0.9, 10.087, 18.624], [0.251, 4.675, 19.052], [0.214, -0.118, 18.973], [0.473, 17.749, 17.81], [0.624, 12.646, 17.94], [0.664, 7.517, 17.94], [1.787, 2.407, 17.833], [0.273, 22.646, 17.68], [0.324, 20.182, 16.115], [0.647, 15.136, 16.115], [0.971, 10.091, 16.115], [1.295, 5.045, 16.115], [1.618, 0.0, 16.115], [2.104, 17.659, 15.137], [2.428, 12.614, 15.137], [2.751, 7.568, 15.137], [3.075, 2.523, 15.137], [1.78, 22.704, 15.137], [-1.295, 20.182, 13.312], [-0.971, 15.136, 13.312], [-0.647, 10.091, 13.312], [-0.324, 5.045, 13.312], [0.0, 0.0, 13.312], [0.486, 17.659, 12.401], [0.809, 12.614, 12.401], [1.133, 7.568, 12.401], [1.456, 2.523, 12.401], [0.162, 22.704, 12.401], [0.324, 20.182, 10.56], [0.647, 15.136, 10.56], [0.971, 10.091, 10.56], [1.295, 5.045, 10.56], [1.618, 0.0, 10.56], [-1.133, 17.659, 9.64], [-0.809, 12.614, 9.64], [-0.486, 7.568, 9.64], [-0.162, 2.523, 9.64], [-1.456, 22.704, 9.64], [-1.295, 20.182, 7.865], [-0.971, 15.136, 7.865], [-0.647, 10.091, 7.865], [-0.324, 5.045, 7.865], [0.0, 0.0, 7.865], [0.486, 17.659, 7.0], [0.809, 12.614, 7.0], [1.133, 7.568, 7.0], [1.456, 2.523, 7.0], [0.162, 22.704, 7.0]]}, "structure_after_dft": {"cell_A": [[3.237, 0.0, 0.0], [-1.618, 25.227, 0.0], [0.0, 0.0, 31.784]], "symbols": ["Mo", "S", "Se", "Mo", "S", "Se", "Mo", "S", "Se", "Mo", "S", "Se", "Mo", "S", "Se", "Mo", "S", "Se", "Mo", "S", "Se", "Mo", "S", "Se", "Mo", "S", "Se", "Hf", "Hf", "Hf", "Hf", "Hf", "Hf", "Hf", "Hf", "Hf", "Hf", "Hf", "Hf", "Hf", "Hf", "Hf", "Hf", "Hf", "Hf", "Hf", "Hf", "Hf", "Hf", "Hf", "Hf", "Hf", "Hf", "Hf", "Hf", "Hf", "Hf", "Hf", "Hf", "Hf", "Hf", "Hf", "Hf", "Hf", "Hf", "Hf", "Hf", "Hf", "Hf", "Hf", "Hf", "Hf", "Hf", "Hf", "Hf", "Hf", "Hf"], "positions_A": [[2.152, 10.276, 21.953], [2.195, 12.584, 19.775], [2.124, 12.08, 23.631], [3.74, 12.796, 21.893], [3.753, 15.032, 20.812], [3.728, 14.795, 23.624], [2.126, 16.274, 22.24], [2.097, 17.665, 19.797], [1.951, 17.481, 24.407], [3.564, 18.553, 22.879], [3.578, 20.371, 21.314], [3.555, 20.298, 24.658], [1.95, 21.309, 22.991], [1.843, 22.666, 19.521], [1.874, 23.134, 24.742], [3.489, 23.715, 22.986], [3.445, 24.864, 20.95], [3.465, 26.012, 23.958], [1.839, 26.275, 22.035], [1.736, 27.52, 19.753], [1.974, 28.7, 23.01], [3.604, 30.006, 21.59], [3.596, 31.803, 19.886], [3.68, 31.607, 23.443], [2.063, 32.525, 21.802], [2.178, 34.537, 20.346], [2.134, 34.423, 23.536], [-1.257, 20.199, 19.203], [-1.077, 15.239, 18.857], [-0.97, 10.281, 18.675], [0.176, 4.74, 19.033], [0.167, -0.117, 18.922], [0.473, 17.727, 17.821], [0.618, 12.706, 17.749], [0.489, 7.656, 18.07], [1.709, 2.439, 17.754], [0.217, 22.64, 17.649], [0.324, 20.182, 16.1], [0.647, 15.136, 16.1], [0.971, 10.091, 16.1], [1.295, 5.045, 16.1], [1.618, 0.0, 16.1], [2.104, 17.659, 15.106], [2.428, 12.614, 15.106], [2.751, 7.568, 15.106], [3.075, 2.523, 15.106], [1.78, 22.704, 15.106], [-1.295, 20.182, 13.326], [-0.971, 15.136, 13.326], [-0.647, 10.091, 13.326], [-0.324, 5.045, 13.326], [0.0, 0.0, 13.326], [0.486, 17.659, 12.39], [0.809, 12.614, 12.39], [1.133, 7.568, 12.39], [1.456, 2.523, 12.39], [0.162, 22.704, 12.39], [0.324, 20.182, 10.56], [0.647, 15.136, 10.56], [0.971, 10.091, 10.56], [1.295, 5.045, 10.56], [1.618, 0.0, 10.56], [-1.133, 17.659, 9.636], [-0.809, 12.614, 9.636], [-0.486, 7.568, 9.636], [-0.162, 2.523, 9.636], [-1.456, 22.704, 9.636], [-1.295, 20.182, 7.873], [-0.971, 15.136, 7.873], [-0.647, 10.091, 7.873], [-0.324, 5.045, 7.873], [0.0, 0.0, 7.873], [0.486, 17.659, 7.031], [0.809, 12.614, 7.031], [1.133, 7.568, 7.031], [1.456, 2.523, 7.031], [0.162, 22.704, 7.031]]}}], "notes_on_the_results": {"notes": ["in the first cell, the contact's top atoms have rearranged, by up to 0.60 Å over the learned potential's relaxation and DFT's, while the slab's underside was held flat, so the barriers and the step in the vacuum level include any change that this makes in the contact", "in the first cell, the atoms of the sheet's lowest plane lie from 0.59 to 2.37 Å over the contact's top plane, and the barriers are means over places that differ by up to 0.52 eV", "in the second cell, the contact's top atoms have rearranged, by up to 0.60 Å over the learned potential's relaxation and DFT's, while the slab's underside was held flat, so the barriers and the step in the vacuum level include any change that this makes in the contact", "in the second cell, the atoms of the sheet's lowest plane lie from 0.58 to 2.38 Å over the contact's top plane, and the barriers are means over places that differ by up to 0.51 eV", "the sheet is polar, so its ionisation energy and affinity are those of the side that faces the contact; on the free sheet's far side the vacuum level differs from that side's by −0.74 eV, in r²SCAN", "a bond in the sheet has changed by over 10%, so the barriers only say where the free sheet's edges would lie"]}, "run_times": ["starting structure from the learned potential PET-MAD, 2 runs (67 to 77 atoms): 103 s each on 16 vCPUs (AMD EPYC).", "r²SCAN+rVV10 relaxation in our DFT code, 2 runs (67 to 77 atoms): 3,696 to 5,546 s each on 16 vCPUs (AMD EPYC).", "r²SCAN+rVV10 single point in our DFT code (67 atoms): 466 s on 16 vCPUs (Intel Xeon).", "r²SCAN+rVV10 single points on the whole and its two parts in our DFT code, 2 runs (67 to 77 atoms): 574 to 862 s each on 16 vCPUs (AMD EPYC).", "r²SCAN+rVV10 single point in our DFT code (77 atoms): 359 s on 60 vCPUs (Intel Xeon)."]}